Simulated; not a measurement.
{"series": "ZrO2, in a cell of 32 formula units, as a (001) film", "what_changes": "the strain", "about": "These values are gathered from the members' own records, and the series may have further members that aren't given here. A pair of members is compared in the methods that have both. The methods disagree on it if two put it in opposite orders, each by more than any stated margin, and it's otherwise too close to tell if one is within that margin. Signs are counted likewise. A percentage is null where the mean size is within the margin. Agreement between methods doesn't show that they're right.", "quantities": [{"quantity": "the monoclinic (P2₁/c) phase's energy over that of the polar phase in the film's named orientation, in meV per formula unit", "methods_and_checks": ["DFT, from structures that the learned potential PET-MAD proposed. Each semilocal functional has its own relaxations, and any other method is a single point on those of r²SCAN+rVV10. A film is a bulk cell, strained from its own composition's stress-free polar phase. This phase takes its lowest orientation on that plane in r²SCAN+rVV10, while the polar one that it's set against isn't turned. The other methods mostly keep that orientation, which needn't be their lowest. The nearest checks against measurements follow, for r²SCAN+rVV10. The tetragonal phase's energy over the monoclinic's at 0 K, against the heats of that change in hot HfO2 and ZrO2: 28% too high on 2 values (mark 30%); the change is 98% off. This missed our marks. Whether the dopants with which one lab found a high remanent polarisation (Y, La, Sr, Ba, Nd, Sm and Er) favour polar over monoclinic HfO2, at 6.25%, more than those with a low one (Al, Ga, In, Mg, Co and Ni): 42 of 42 pairs go the right way. This met our marks. The order within either group wasn't tested. Which way HfO2's phases move with more Y, Sr, Ba, Mg or Ce, against experiment: 5 of 6 go the right way. This met our marks. The wrong one is Mg's."], "members": [{"member": "-3%", "r²SCAN+rVV10": -27.4, "r²SCAN": -43.0, "PBEsol": -42.8, "LDA": -28.7, "HSE06": -49.7, "RPA@r²SCAN": -27.5}, {"member": "-2%", "r²SCAN+rVV10": -26.5, "r²SCAN": -41.6, "PBEsol": -42.6, "LDA": -28.9, "HSE06": -49.4, "RPA@r²SCAN": -27.8}, {"member": "-1%", "r²SCAN+rVV10": -27.6, "r²SCAN": -42.0, "PBEsol": -44.3, "LDA": -31.3, "HSE06": -50.4, "RPA@r²SCAN": -30.2}, {"member": "0%", "r²SCAN+rVV10": -30.3, "r²SCAN": -43.7, "PBEsol": -47.5, "LDA": -35.6, "HSE06": -52.7, "RPA@r²SCAN": -34.1}, {"member": "1%", "r²SCAN+rVV10": -33.9, "r²SCAN": -46.0, "PBEsol": -51.8, "LDA": -41.2, "HSE06": -57.0, "RPA@r²SCAN": -39.3}, {"member": "2%", "r²SCAN+rVV10": -64.8, "r²SCAN": -81.5, "PBEsol": -83.5, "LDA": -71.6, "HSE06": -100.4, "RPA@r²SCAN": -81.3}, {"member": "3%", "r²SCAN+rVV10": -97.6, "r²SCAN": -111.3, "PBEsol": -115.5, "LDA": -107.1, "HSE06": -129.1, "RPA@r²SCAN": -114.3}], "agreement": {"margin": 2.0, "all methods": {"on_each_member's_sign": {"agree": 7, "disagree": 0}, "on_each_pair's_order": {"agree": 16, "disagree": 0, "too_close_to_tell": 5}}, "r²SCAN against r²SCAN+rVV10": {"on_each_member's_sign": {"agree": 7, "disagree": 0}, "on_each_pair's_order": {"agree": 16, "disagree": 0, "too_close_to_tell": 5}, "mean_difference": -14.4, "mean_absolute_difference_as_percent_of_the_mean_size": 32.8, "mean_absolute_difference_in_changes_between_members_as_percent_of_their_mean_size": 6.7}, "PBEsol against r²SCAN+rVV10": {"on_each_member's_sign": {"agree": 7, "disagree": 0}, "on_each_pair's_order": {"agree": 18, "disagree": 0, "too_close_to_tell": 3}, "mean_difference": -17.1, "mean_absolute_difference_as_percent_of_the_mean_size": 38.9, "mean_absolute_difference_in_changes_between_members_as_percent_of_their_mean_size": 5.0}, "LDA against r²SCAN+rVV10": {"on_each_member's_sign": {"agree": 7, "disagree": 0}, "on_each_pair's_order": {"agree": 18, "disagree": 0, "too_close_to_tell": 3}, "mean_difference": -5.19, "mean_absolute_difference_as_percent_of_the_mean_size": 11.8, "mean_absolute_difference_in_changes_between_members_as_percent_of_their_mean_size": 12.7}, "HSE06 against r²SCAN+rVV10": {"on_each_member's_sign": {"agree": 7, "disagree": 0}, "on_each_pair's_order": {"agree": 18, "disagree": 0, "too_close_to_tell": 3}, "mean_difference": -25.8, "mean_absolute_difference_as_percent_of_the_mean_size": 58.6, "mean_absolute_difference_in_changes_between_members_as_percent_of_their_mean_size": 19.8}, "RPA@r²SCAN against r²SCAN+rVV10": {"on_each_member's_sign": {"agree": 7, "disagree": 0}, "on_each_pair's_order": {"agree": 18, "disagree": 0, "too_close_to_tell": 3}, "mean_difference": -6.63, "mean_absolute_difference_as_percent_of_the_mean_size": 15.1, "mean_absolute_difference_in_changes_between_members_as_percent_of_their_mean_size": 28.2}}}, {"quantity": "the tetragonal (P4₂/nmc) phase's energy over that of the polar phase in the film's named orientation, in meV per formula unit", "methods_and_checks": ["DFT, from structures that the learned potential PET-MAD proposed. Each semilocal functional has its own relaxations, and any other method is a single point on those of r²SCAN+rVV10. A film is a bulk cell, strained from its own composition's stress-free polar phase. This phase takes its lowest orientation on that plane in r²SCAN+rVV10, while the polar one that it's set against isn't turned. The other methods mostly keep that orientation, which needn't be their lowest. The nearest checks against measurements follow, for r²SCAN+rVV10. The tetragonal phase's energy over the monoclinic's at 0 K, against the heats of that change in hot HfO2 and ZrO2: 28% too high on 2 values (mark 30%); the change is 98% off. This missed our marks. Whether the dopants with which one lab found a high remanent polarisation (Y, La, Sr, Ba, Nd, Sm and Er) favour polar over monoclinic HfO2, at 6.25%, more than those with a low one (Al, Ga, In, Mg, Co and Ni): 42 of 42 pairs go the right way. This met our marks. The order within either group wasn't tested. Which way HfO2's phases move with more Y, Sr, Ba, Mg or Ce, against experiment: 5 of 6 go the right way. This met our marks. The wrong one is Mg's."], "members": [{"member": "-3%", "r²SCAN+rVV10": -11.4, "r²SCAN": -7.3, "PBEsol": -11.6, "LDA": -30.6, "HSE06": -6.6, "RPA@r²SCAN": -7.3}, {"member": "-2%", "r²SCAN+rVV10": 18.0, "r²SCAN": 23.3, "PBEsol": 15.4, "LDA": -4.6, "HSE06": 22.2, "RPA@r²SCAN": 14.2}, {"member": "-1%", "r²SCAN+rVV10": 26.1, "r²SCAN": 29.8, "PBEsol": 25.1, "LDA": 9.9, "HSE06": 30.8, "RPA@r²SCAN": 25.8}, {"member": "0%", "r²SCAN+rVV10": 32.5, "r²SCAN": 34.5, "PBEsol": 32.9, "LDA": 22.7, "HSE06": 37.0, "RPA@r²SCAN": 35.2}, {"member": "1%", "r²SCAN+rVV10": 36.4, "r²SCAN": 36.9, "PBEsol": 38.1, "LDA": 32.8, "HSE06": 40.4, "RPA@r²SCAN": 41.8}, {"member": "2%", "note": "Its own record lists a doubt. The cell that is listed as tetragonal is so only on average. It has distorted with the cell's own period, and only 0% of the Hf and Zr that could have eight bonds keep them. An undistorted tetragonal phase would lie higher. In PBEsol, the tetragonal phase distorted past our own limits for counting it as that phase. The single point of the tetragonal phase gave no value in RPA.", "r²SCAN+rVV10": -13.9, "r²SCAN": -30.3, "LDA": -19.2, "HSE06": -47.5}, {"member": "3%", "note": "No value, as the tetragonal phase distorted past our own limits for counting it as that phase."}], "agreement": {"margin": 2.0, "all methods": {"on_each_member's_sign": {"agree": 5, "disagree": 1}, "on_each_pair's_order": {"agree": 14, "disagree": 1}}, "r²SCAN against r²SCAN+rVV10": {"on_each_member's_sign": {"agree": 6, "disagree": 0}, "on_each_pair's_order": {"agree": 15, "disagree": 0}, "mean_difference": -0.133, "mean_absolute_difference_as_percent_of_the_mean_size": 23.1, "mean_absolute_difference_in_changes_between_members_as_percent_of_their_mean_size": 30.9}, "LDA against r²SCAN+rVV10": {"on_each_member's_sign": {"agree": 5, "disagree": 1}, "on_each_pair's_order": {"agree": 14, "disagree": 1}, "mean_difference": -12.8, "mean_absolute_difference_as_percent_of_the_mean_size": 55.5, "mean_absolute_difference_in_changes_between_members_as_percent_of_their_mean_size": 36.6}, "HSE06 against r²SCAN+rVV10": {"on_each_member's_sign": {"agree": 6, "disagree": 0}, "on_each_pair's_order": {"agree": 15, "disagree": 0}, "mean_difference": -1.9, "mean_absolute_difference_as_percent_of_the_mean_size": 40.3, "mean_absolute_difference_in_changes_between_members_as_percent_of_their_mean_size": 49.7}, "PBEsol against r²SCAN+rVV10": {"on_each_member's_sign": {"agree": 5, "disagree": 0}, "on_each_pair's_order": {"agree": 10, "disagree": 0}, "mean_difference": -0.34, "mean_absolute_difference_as_percent_of_the_mean_size": 4.7, "mean_absolute_difference_in_changes_between_members_as_percent_of_their_mean_size": 9.1}, "RPA@r²SCAN against r²SCAN+rVV10": {"on_each_member's_sign": {"agree": 5, "disagree": 0}, "on_each_pair's_order": {"agree": 10, "disagree": 0}, "mean_difference": 1.62, "mean_absolute_difference_as_percent_of_the_mean_size": 13.1, "mean_absolute_difference_in_changes_between_members_as_percent_of_their_mean_size": 20.7}}}, {"quantity": "the best-oriented polar phase's energy over that of the polar phase in the film's named orientation, in meV per formula unit", "methods_and_checks": ["DFT, from structures that the learned potential PET-MAD proposed. Each semilocal functional has its own relaxations, and any other method is a single point on those of r²SCAN+rVV10. A film is a bulk cell, strained from its own composition's stress-free polar phase. This phase takes its lowest orientation on that plane in r²SCAN+rVV10, while the polar one that it's set against isn't turned. The other methods mostly keep that orientation, which needn't be their lowest. The nearest checks against measurements follow, for r²SCAN+rVV10. The tetragonal phase's energy over the monoclinic's at 0 K, against the heats of that change in hot HfO2 and ZrO2: 28% too high on 2 values (mark 30%); the change is 98% off. This missed our marks. Whether the dopants with which one lab found a high remanent polarisation (Y, La, Sr, Ba, Nd, Sm and Er) favour polar over monoclinic HfO2, at 6.25%, more than those with a low one (Al, Ga, In, Mg, Co and Ni): 42 of 42 pairs go the right way. This met our marks. The order within either group wasn't tested. Which way HfO2's phases move with more Y, Sr, Ba, Mg or Ce, against experiment: 5 of 6 go the right way. This met our marks. The wrong one is Mg's."], "members": [{"member": "-3%", "r²SCAN+rVV10": -64.9, "r²SCAN": -62.1, "PBEsol": -61.6, "LDA": -65.4, "HSE06": -59.0, "RPA@r²SCAN": -54.9}, {"member": "-2%", "r²SCAN+rVV10": -23.3, "r²SCAN": -21.9, "PBEsol": -22.2, "LDA": -24.1, "HSE06": -19.8, "RPA@r²SCAN": -14.3}, {"member": "-1%", "r²SCAN+rVV10": 0.0, "r²SCAN": 0.0, "PBEsol": 0.0, "LDA": 0.0, "HSE06": 0.0, "RPA@r²SCAN": 0.0}, {"member": "0%", "r²SCAN+rVV10": 0.0, "r²SCAN": 0.0, "PBEsol": 0.0, "LDA": 0.0, "HSE06": 0.0, "RPA@r²SCAN": 0.0}, {"member": "1%", "r²SCAN+rVV10": -4.3, "r²SCAN": -4.4, "PBEsol": -3.9, "LDA": -3.5, "HSE06": -5.0, "RPA@r²SCAN": -6.3}, {"member": "2%", "r²SCAN+rVV10": -11.3, "r²SCAN": -11.4, "PBEsol": -10.3, "LDA": -9.6, "HSE06": -12.4, "RPA@r²SCAN": -14.8}, {"member": "3%", "r²SCAN+rVV10": -19.7, "r²SCAN": -19.7, "PBEsol": -18.0, "LDA": -17.7, "HSE06": -21.3, "RPA@r²SCAN": -25.2}], "agreement": {"margin": 2.0, "all methods": {"on_each_member's_sign": {"agree": 5, "disagree": 0, "too_close_to_tell": 2}, "on_each_pair's_order": {"agree": 18, "disagree": 1, "too_close_to_tell": 2}}, "r²SCAN against r²SCAN+rVV10": {"on_each_member's_sign": {"agree": 5, "disagree": 0, "too_close_to_tell": 2}, "on_each_pair's_order": {"agree": 20, "disagree": 0, "too_close_to_tell": 1}, "mean_difference": 0.571, "mean_absolute_difference_as_percent_of_the_mean_size": 3.6, "mean_absolute_difference_in_changes_between_members_as_percent_of_their_mean_size": 4.6}, "PBEsol against r²SCAN+rVV10": {"on_each_member's_sign": {"agree": 5, "disagree": 0, "too_close_to_tell": 2}, "on_each_pair's_order": {"agree": 20, "disagree": 0, "too_close_to_tell": 1}, "mean_difference": 1.07, "mean_absolute_difference_as_percent_of_the_mean_size": 6.1, "mean_absolute_difference_in_changes_between_members_as_percent_of_their_mean_size": 5.5}, "LDA against r²SCAN+rVV10": {"on_each_member's_sign": {"agree": 5, "disagree": 0, "too_close_to_tell": 2}, "on_each_pair's_order": {"agree": 20, "disagree": 0, "too_close_to_tell": 1}, "mean_difference": 0.457, "mean_absolute_difference_as_percent_of_the_mean_size": 4.7, "mean_absolute_difference_in_changes_between_members_as_percent_of_their_mean_size": 5.3}, "HSE06 against r²SCAN+rVV10": {"on_each_member's_sign": {"agree": 5, "disagree": 0, "too_close_to_tell": 2}, "on_each_pair's_order": {"agree": 19, "disagree": 0, "too_close_to_tell": 2}, "mean_difference": 0.857, "mean_absolute_difference_as_percent_of_the_mean_size": 10.4, "mean_absolute_difference_in_changes_between_members_as_percent_of_their_mean_size": 12.6}, "RPA@r²SCAN against r²SCAN+rVV10": {"on_each_member's_sign": {"agree": 5, "disagree": 0, "too_close_to_tell": 2}, "on_each_pair's_order": {"agree": 18, "disagree": 1, "too_close_to_tell": 2}, "mean_difference": 1.14, "mean_absolute_difference_as_percent_of_the_mean_size": 24.3, "mean_absolute_difference_in_changes_between_members_as_percent_of_their_mean_size": 28.6}}}, {"quantity": "the polar phase's gap, in eV", "methods_and_checks": ["DFT, from structures that the learned potential PET-MAD proposed. Each semilocal functional has its own relaxations, and any other method is a single point on those of r²SCAN+rVV10. A film is a bulk cell, strained from its own composition's stress-free polar phase. The gap counts a defect's level. The nearest checks against measurements follow. The HSE06 gap, against a film of Hf0.5Zr0.5O2: 6% too high on 1 value (mark 10%). This met our marks."], "members": [{"member": "-3%", "r²SCAN+rVV10": 4.29, "r²SCAN": 4.31, "PBEsol": 3.74, "LDA": 3.77, "HSE06": 5.42, "G₀W₀@r²SCAN": 5.71}, {"member": "-2%", "r²SCAN+rVV10": 4.37, "r²SCAN": 4.37, "PBEsol": 3.82, "LDA": 3.86, "HSE06": 5.49, "G₀W₀@r²SCAN": 5.78}, {"member": "-1%", "r²SCAN+rVV10": 4.39, "r²SCAN": 4.39, "PBEsol": 3.85, "LDA": 3.89, "HSE06": 5.51, "G₀W₀@r²SCAN": 5.79}, {"member": "0%", "r²SCAN+rVV10": 4.4, "r²SCAN": 4.4, "PBEsol": 3.87, "LDA": 3.9, "HSE06": 5.52, "G₀W₀@r²SCAN": 5.76}, {"member": "1%", "r²SCAN+rVV10": 4.4, "r²SCAN": 4.41, "PBEsol": 3.87, "LDA": 3.89, "HSE06": 5.52, "G₀W₀@r²SCAN": 5.74}, {"member": "2%", "r²SCAN+rVV10": 4.4, "r²SCAN": 4.44, "PBEsol": 3.88, "LDA": 3.87, "HSE06": 5.52, "G₀W₀@r²SCAN": 5.74}, {"member": "3%", "r²SCAN+rVV10": 4.44, "r²SCAN": 4.5, "PBEsol": 3.91, "LDA": 3.87, "HSE06": 5.56, "G₀W₀@r²SCAN": 5.76}], "agreement": {"margin": 0.03, "all methods": {"on_each_member's_sign": {"agree": 7, "disagree": 0}, "on_each_pair's_order": {"agree": 4, "disagree": 3, "too_close_to_tell": 14}}, "r²SCAN against r²SCAN+rVV10": {"on_each_member's_sign": {"agree": 7, "disagree": 0}, "on_each_pair's_order": {"agree": 11, "disagree": 0, "too_close_to_tell": 10}, "mean_difference": 0.0186, "mean_absolute_difference_as_percent_of_the_mean_size": 0.4, "mean_absolute_difference_in_changes_between_members_as_percent_of_their_mean_size": 53.8}, "PBEsol against r²SCAN+rVV10": {"on_each_member's_sign": {"agree": 7, "disagree": 0}, "on_each_pair's_order": {"agree": 10, "disagree": 0, "too_close_to_tell": 11}, "mean_difference": -0.536, "mean_absolute_difference_as_percent_of_the_mean_size": 12.2, "mean_absolute_difference_in_changes_between_members_as_percent_of_their_mean_size": 26.9}, "LDA against r²SCAN+rVV10": {"on_each_member's_sign": {"agree": 7, "disagree": 0}, "on_each_pair's_order": {"agree": 6, "disagree": 0, "too_close_to_tell": 15}, "mean_difference": -0.52, "mean_absolute_difference_as_percent_of_the_mean_size": 11.9, "mean_absolute_difference_in_changes_between_members_as_percent_of_their_mean_size": 53.8}, "HSE06 against r²SCAN+rVV10": {"on_each_member's_sign": {"agree": 7, "disagree": 0}, "on_each_pair's_order": {"agree": 11, "disagree": 0, "too_close_to_tell": 10}, "mean_difference": 1.12, "mean_absolute_difference_as_percent_of_the_mean_size": 25.6, "mean_absolute_difference_in_changes_between_members_as_percent_of_their_mean_size": 5.8}, "G₀W₀@r²SCAN against r²SCAN+rVV10": {"on_each_member's_sign": {"agree": 7, "disagree": 0}, "on_each_pair's_order": {"agree": 4, "disagree": 0, "too_close_to_tell": 17}, "mean_difference": 1.37, "mean_absolute_difference_as_percent_of_the_mean_size": 31.2, "mean_absolute_difference_in_changes_between_members_as_percent_of_their_mean_size": 96.2}}}, {"quantity": "the barrier to uniform reversal by the tetragonal structure, in meV per formula unit", "methods_and_checks": ["DFT, from structures that the learned potential PET-MAD proposed. Each semilocal functional has its own relaxations, and any other method is a single point on those of r²SCAN+rVV10. A film is a bulk cell, strained from its own composition's stress-free polar phase. A barrier is its top over the starting state, so it leaves out the larger climb from any lower structure on the way. Barriers have no measured values. The nearest checks against measurements follow, for r²SCAN+rVV10. The steepest slope of a uniform reversal's energy against its polarisation, on the route where it's least, against the coercive fields along c of (111) HfO2 films with Ce, Y or Zr: 7.7 times as large on 5 values (mark 50%). This missed our marks. Films switch by nuclei and moving walls."], "members": [{"member": "-3%", "r²SCAN+rVV10": 49.2, "r²SCAN": 48.1, "PBEsol": 44.8, "LDA": 39.1, "HSE06": 43.9, "RPA@r²SCAN": 48.0}, {"member": "-2%", "r²SCAN+rVV10": 46.6, "r²SCAN": 45.4, "PBEsol": 43.5, "LDA": 38.8, "HSE06": 42.7, "RPA@r²SCAN": 47.1}, {"member": "-1%", "r²SCAN+rVV10": 45.2, "r²SCAN": 43.8, "PBEsol": 43.4, "LDA": 40.1, "HSE06": 42.6, "RPA@r²SCAN": 47.4}, {"member": "0%", "r²SCAN+rVV10": 44.1, "r²SCAN": 42.4, "PBEsol": 43.7, "LDA": 42.1, "HSE06": 42.5, "RPA@r²SCAN": 48.1}, {"member": "1%", "r²SCAN+rVV10": 42.6, "r²SCAN": 40.5, "PBEsol": 43.6, "LDA": 44.0, "HSE06": 41.8, "RPA@r²SCAN": 48.2}, {"member": "2%", "note": "Its own record lists a doubt. In r²SCAN the band by the tetragonal structure falls into another phase, and has its top between two forms of that, so its top (31.4 meV per formula unit) isn't counted as this route's barrier. In PBEsol the band by the tetragonal structure falls into another phase, and has its top between two forms of that, so its top (40.5 meV per formula unit) isn't counted as this route's barrier.", "r²SCAN+rVV10": 40.3, "LDA": 45.2, "HSE06": 41.1, "RPA@r²SCAN": 47.7}, {"member": "3%", "note": "No value, for a reason that its own record gives."}], "agreement": {"margin": 2.0, "all methods": {"on_each_member's_sign": {"agree": 6, "disagree": 0}, "on_each_pair's_order": {"agree": 0, "disagree": 9, "too_close_to_tell": 6}}, "LDA against r²SCAN+rVV10": {"on_each_member's_sign": {"agree": 6, "disagree": 0}, "on_each_pair's_order": {"agree": 0, "disagree": 9, "too_close_to_tell": 6}, "mean_difference": -3.12, "mean_absolute_difference_as_percent_of_the_mean_size": 11.7, "mean_absolute_difference_in_changes_between_members_as_percent_of_their_mean_size": 183.5}, "HSE06 against r²SCAN+rVV10": {"on_each_member's_sign": {"agree": 6, "disagree": 0}, "on_each_pair's_order": {"agree": 2, "disagree": 0, "too_close_to_tell": 13}, "mean_difference": -2.23, "mean_absolute_difference_as_percent_of_the_mean_size": 5.6, "mean_absolute_difference_in_changes_between_members_as_percent_of_their_mean_size": 70.8}, "RPA@r²SCAN against r²SCAN+rVV10": {"on_each_member's_sign": {"agree": 6, "disagree": 0}, "on_each_pair's_order": {"agree": 0, "disagree": 0, "too_close_to_tell": 15}, "mean_difference": 3.08, "mean_absolute_difference_as_percent_of_the_mean_size": 7.8, "mean_absolute_difference_in_changes_between_members_as_percent_of_their_mean_size": 104.3}, "r²SCAN against r²SCAN+rVV10": {"on_each_member's_sign": {"agree": 5, "disagree": 0}, "on_each_pair's_order": {"agree": 7, "disagree": 0, "too_close_to_tell": 3}, "mean_difference": -1.5, "mean_absolute_difference_as_percent_of_the_mean_size": 3.3, "mean_absolute_difference_in_changes_between_members_as_percent_of_their_mean_size": 15.9}, "PBEsol against r²SCAN+rVV10": {"on_each_member's_sign": {"agree": 5, "disagree": 0}, "on_each_pair's_order": {"agree": 0, "disagree": 0, "too_close_to_tell": 10}, "mean_difference": -1.74, "mean_absolute_difference_as_percent_of_the_mean_size": 4.7, "mean_absolute_difference_in_changes_between_members_as_percent_of_their_mean_size": 86.0}}}, {"quantity": "the barrier to uniform reversal across the cation planes, in meV per formula unit", "methods_and_checks": ["DFT, from structures that the learned potential PET-MAD proposed. Each semilocal functional has its own relaxations, and any other method is a single point on those of r²SCAN+rVV10. A film is a bulk cell, strained from its own composition's stress-free polar phase. A barrier is its top over the starting state, so it leaves out the larger climb from any lower structure on the way. Barriers have no measured values. The nearest checks against measurements follow, for r²SCAN+rVV10. The steepest slope of a uniform reversal's energy against its polarisation, on the route where it's least, against the coercive fields along c of (111) HfO2 films with Ce, Y or Zr: 7.7 times as large on 5 values (mark 50%). This missed our marks. Films switch by nuclei and moving walls."], "members": [{"member": "-3%", "note": "Its own record lists a doubt. In r²SCAN the band across the cation planes settled on another way than in r²SCAN+rVV10, so its top (102.0 meV per formula unit) isn't counted as this route's barrier. In LDA the band across the cation planes settled on another way than in r²SCAN+rVV10, so its top (97.7 meV per formula unit) isn't counted as this route's barrier.", "r²SCAN+rVV10": 113.5, "PBEsol": 120.6, "HSE06": 139.8, "RPA@r²SCAN": 137.0}, {"member": "-2%", "note": "Its own record lists a doubt. In LDA the band across the cation planes settled on another way than in r²SCAN+rVV10, so its top (114.5 meV per formula unit) isn't counted as this route's barrier.", "r²SCAN+rVV10": 123.2, "r²SCAN": 132.4, "PBEsol": 130.0, "HSE06": 152.2, "RPA@r²SCAN": 143.8}, {"member": "-1%", "r²SCAN+rVV10": 128.7, "r²SCAN": 140.1, "PBEsol": 135.0, "LDA": 134.9, "HSE06": 160.7, "RPA@r²SCAN": 146.4}, {"member": "0%", "r²SCAN+rVV10": 131.6, "r²SCAN": 145.5, "PBEsol": 137.2, "LDA": 133.0, "HSE06": 166.8, "RPA@r²SCAN": 146.4}, {"member": "1%", "r²SCAN+rVV10": 133.8, "r²SCAN": 150.5, "PBEsol": 138.4, "LDA": 129.6, "HSE06": 172.7, "RPA@r²SCAN": 145.6}, {"member": "2%", "r²SCAN+rVV10": 137.0, "r²SCAN": 157.2, "PBEsol": 140.4, "LDA": 126.2, "HSE06": 180.5, "RPA@r²SCAN": 146.0}, {"member": "3%", "r²SCAN+rVV10": 143.6, "r²SCAN": 168.4, "PBEsol": 145.4, "LDA": 124.8, "HSE06": 193.3, "RPA@r²SCAN": 149.8}], "agreement": {"margin": 2.0, "all methods": {"on_each_member's_sign": {"agree": 7, "disagree": 0}, "on_each_pair's_order": {"agree": 10, "disagree": 8, "too_close_to_tell": 3}}, "PBEsol against r²SCAN+rVV10": {"on_each_member's_sign": {"agree": 7, "disagree": 0}, "on_each_pair's_order": {"agree": 19, "disagree": 0, "too_close_to_tell": 2}, "mean_difference": 5.09, "mean_absolute_difference_as_percent_of_the_mean_size": 3.9, "mean_absolute_difference_in_changes_between_members_as_percent_of_their_mean_size": 19.8}, "HSE06 against r²SCAN+rVV10": {"on_each_member's_sign": {"agree": 7, "disagree": 0}, "on_each_pair's_order": {"agree": 21, "disagree": 0}, "mean_difference": 36.4, "mean_absolute_difference_as_percent_of_the_mean_size": 27.9, "mean_absolute_difference_in_changes_between_members_as_percent_of_their_mean_size": 86.3}, "RPA@r²SCAN against r²SCAN+rVV10": {"on_each_member's_sign": {"agree": 7, "disagree": 0}, "on_each_pair's_order": {"agree": 14, "disagree": 0, "too_close_to_tell": 7}, "mean_difference": 14.8, "mean_absolute_difference_as_percent_of_the_mean_size": 11.4, "mean_absolute_difference_in_changes_between_members_as_percent_of_their_mean_size": 65.9}, "r²SCAN against r²SCAN+rVV10": {"on_each_member's_sign": {"agree": 6, "disagree": 0}, "on_each_pair's_order": {"agree": 15, "disagree": 0}, "mean_difference": 16.0, "mean_absolute_difference_as_percent_of_the_mean_size": 12.1, "mean_absolute_difference_in_changes_between_members_as_percent_of_their_mean_size": 83.0}, "LDA against r²SCAN+rVV10": {"on_each_member's_sign": {"agree": 5, "disagree": 0}, "on_each_pair's_order": {"agree": 0, "disagree": 8, "too_close_to_tell": 2}, "mean_difference": -5.24, "mean_absolute_difference_as_percent_of_the_mean_size": 6.1, "mean_absolute_difference_in_changes_between_members_as_percent_of_their_mean_size": 176.7}}}, {"quantity": "the barrier on the lowest free path found, in meV per formula unit", "methods_and_checks": ["DFT, from structures that the learned potential PET-MAD proposed. Each semilocal functional has its own relaxations, and any other method is a single point on those of r²SCAN+rVV10. A film is a bulk cell, strained from its own composition's stress-free polar phase. A barrier is its top over the starting state, so it leaves out the larger climb from any lower structure on the way. On a free path the rows of atoms needn't reverse in step, so its barrier depends on the cell's size. The main method is r²SCAN+rVV10. The other methods have only the saddle that is highest in the main one. Barriers have no measured values. The nearest checks against measurements follow, for r²SCAN+rVV10. The steepest slope of a uniform reversal's energy against its polarisation, on the route where it's least, against the coercive fields along c of (111) HfO2 films with Ce, Y or Zr: 7.7 times as large on 5 values (mark 50%). This missed our marks. Films switch by nuclei and moving walls."], "members": [{"member": "-3%", "note": "Its own record lists a doubt. In PET-MAD the free path passes through a structure 38 meV per formula unit below both polar states. The barrier that is given counts from the start, and the climb out of that structure is larger.", "r²SCAN+rVV10": 26.8, "r²SCAN": 30.4, "PBEsol": 27.2, "LDA": 28.4, "HSE06": 35.0}, {"member": "-2%", "note": "Its own record lists a doubt. In PET-MAD the free path passes through a structure 31 meV per formula unit below both polar states. The barrier that is given counts from the start, and the climb out of that structure is larger.", "r²SCAN+rVV10": 27.7, "r²SCAN": 27.8, "PBEsol": 25.8, "LDA": 29.5, "HSE06": 31.3}, {"member": "-1%", "r²SCAN+rVV10": 30.9, "r²SCAN": 31.4, "PBEsol": 28.5, "LDA": 31.7, "HSE06": 34.8}, {"member": "0%", "r²SCAN+rVV10": 33.6, "r²SCAN": 34.6, "PBEsol": 30.7, "LDA": 32.9, "HSE06": 37.9}, {"member": "1%", "r²SCAN+rVV10": 36.3, "r²SCAN": 38.1, "PBEsol": 32.8, "LDA": 33.9, "HSE06": 41.4}, {"member": "2%", "note": "No value, for a reason that its own record gives."}, {"member": "3%", "note": "Its rows are in step at its top. Its own record lists a doubt. In PET-MAD the free path passes through a structure 99 meV per formula unit below both polar states. The barrier that is given counts from the start, and the climb out of that structure is larger. The structure found as the free path's top lies no higher than an end of its path in HSE06 (-4.7 meV per formula unit), so it's no top there, and isn't given as a barrier.", "r²SCAN+rVV10": 10.0, "r²SCAN": 3.2, "PBEsol": 8.7, "LDA": 20.8}], "agreement": {"margin": 2.0, "all methods": {"on_each_member's_sign": {"agree": 6, "disagree": 0}, "on_each_pair's_order": {"agree": 11, "disagree": 0, "too_close_to_tell": 4}}, "r²SCAN against r²SCAN+rVV10": {"on_each_member's_sign": {"agree": 6, "disagree": 0}, "on_each_pair's_order": {"agree": 13, "disagree": 0, "too_close_to_tell": 2}, "mean_difference": 0.0333, "mean_absolute_difference_as_percent_of_the_mean_size": 8.3, "mean_absolute_difference_in_changes_between_members_as_percent_of_their_mean_size": 37.1}, "PBEsol against r²SCAN+rVV10": {"on_each_member's_sign": {"agree": 6, "disagree": 0}, "on_each_pair's_order": {"agree": 13, "disagree": 0, "too_close_to_tell": 2}, "mean_difference": -1.93, "mean_absolute_difference_as_percent_of_the_mean_size": 7.5, "mean_absolute_difference_in_changes_between_members_as_percent_of_their_mean_size": 16.0}, "LDA against r²SCAN+rVV10": {"on_each_member's_sign": {"agree": 6, "disagree": 0}, "on_each_pair's_order": {"agree": 12, "disagree": 0, "too_close_to_tell": 3}, "mean_difference": 1.98, "mean_absolute_difference_as_percent_of_the_mean_size": 10.9, "mean_absolute_difference_in_changes_between_members_as_percent_of_their_mean_size": 47.9}, "HSE06 against r²SCAN+rVV10": {"on_each_member's_sign": {"agree": 5, "disagree": 0}, "on_each_pair's_order": {"agree": 8, "disagree": 0, "too_close_to_tell": 2}, "mean_difference": 5.02, "mean_absolute_difference_as_percent_of_the_mean_size": 16.2, "mean_absolute_difference_in_changes_between_members_as_percent_of_their_mean_size": 41.8}}}, {"quantity": "the polarisation that reverses by the tetragonal structure, in μC/cm²", "methods_and_checks": ["DFT, from structures that the learned potential PET-MAD proposed. Each semilocal functional has its own relaxations, and any other method is a single point on those of r²SCAN+rVV10. A film is a bulk cell, strained from its own composition's stress-free polar phase. The nearest checks against measurements follow, for r²SCAN+rVV10. The polarisation by the tetragonal route, against spontaneous ones inferred from Y-doped HfO2 films: 12% off on 3 values (mark 20%). This met our marks. That polarisation, against √3 times the remanent one of (111) HfO2 films with Ce, Y or Zr: 2.1 times as large on 5 values (mark 20%); the changes are 46% off; 2 of 2 go the right way. This missed our marks. A remanent value counts only the part of a film that is polar and switches."], "members": [{"member": "-3%", "r²SCAN+rVV10": 64.3, "r²SCAN": 62.9, "PBEsol": 64.4, "LDA": 64.9}, {"member": "-2%", "r²SCAN+rVV10": 60.7, "r²SCAN": 59.1, "PBEsol": 61.0, "LDA": 62.0}, {"member": "-1%", "r²SCAN+rVV10": 57.2, "r²SCAN": 55.5, "PBEsol": 57.8, "LDA": 59.2}, {"member": "0%", "r²SCAN+rVV10": 53.7, "r²SCAN": 51.7, "PBEsol": 54.5, "LDA": 56.4}, {"member": "1%", "r²SCAN+rVV10": 49.9, "r²SCAN": 47.6, "PBEsol": 50.8, "LDA": 53.4}, {"member": "2%", "r²SCAN+rVV10": 45.5, "r²SCAN": 42.7, "PBEsol": 46.5, "LDA": 50.2}, {"member": "3%", "r²SCAN+rVV10": 40.2, "r²SCAN": 36.8, "PBEsol": 41.4, "LDA": 46.2}], "agreement": {"margin": 0.3, "all methods": {"on_each_member's_sign": {"agree": 7, "disagree": 0}, "on_each_pair's_order": {"agree": 21, "disagree": 0}}, "r²SCAN against r²SCAN+rVV10": {"on_each_member's_sign": {"agree": 7, "disagree": 0}, "on_each_pair's_order": {"agree": 21, "disagree": 0}, "mean_difference": -2.17, "mean_absolute_difference_as_percent_of_the_mean_size": 4.1, "mean_absolute_difference_in_changes_between_members_as_percent_of_their_mean_size": 8.2}, "PBEsol against r²SCAN+rVV10": {"on_each_member's_sign": {"agree": 7, "disagree": 0}, "on_each_pair's_order": {"agree": 21, "disagree": 0}, "mean_difference": 0.7, "mean_absolute_difference_as_percent_of_the_mean_size": 1.3, "mean_absolute_difference_in_changes_between_members_as_percent_of_their_mean_size": 4.5}, "LDA against r²SCAN+rVV10": {"on_each_member's_sign": {"agree": 7, "disagree": 0}, "on_each_pair's_order": {"agree": 21, "disagree": 0}, "mean_difference": 2.97, "mean_absolute_difference_as_percent_of_the_mean_size": 5.6, "mean_absolute_difference_in_changes_between_members_as_percent_of_their_mean_size": 22.3}}}, {"quantity": "the polarisation that reverses across the cation planes, in μC/cm²", "methods_and_checks": ["DFT, from structures that the learned potential PET-MAD proposed. Each semilocal functional has its own relaxations, and any other method is a single point on those of r²SCAN+rVV10. A film is a bulk cell, strained from its own composition's stress-free polar phase. The nearest checks against measurements follow, for r²SCAN+rVV10. The polarisation by the tetragonal route, against spontaneous ones inferred from Y-doped HfO2 films: 12% off on 3 values (mark 20%). This met our marks. That polarisation, against √3 times the remanent one of (111) HfO2 films with Ce, Y or Zr: 2.1 times as large on 5 values (mark 20%); the changes are 46% off; 2 of 2 go the right way. This missed our marks. A remanent value counts only the part of a film that is polar and switches."], "members": [{"member": "-3%", "r²SCAN+rVV10": 63.4, "r²SCAN": 64.1, "PBEsol": 63.8, "LDA": 65.4}, {"member": "-2%", "r²SCAN+rVV10": 64.4, "r²SCAN": 65.3, "PBEsol": 64.7, "LDA": 65.6}, {"member": "-1%", "r²SCAN+rVV10": 65.4, "r²SCAN": 66.5, "PBEsol": 65.4, "LDA": 65.8}, {"member": "0%", "r²SCAN+rVV10": 66.4, "r²SCAN": 67.8, "PBEsol": 66.2, "LDA": 66.1}, {"member": "1%", "r²SCAN+rVV10": 67.9, "r²SCAN": 69.6, "PBEsol": 67.5, "LDA": 66.7}, {"member": "2%", "r²SCAN+rVV10": 70.0, "r²SCAN": 72.2, "PBEsol": 69.5, "LDA": 67.5}, {"member": "3%", "r²SCAN+rVV10": 73.0, "r²SCAN": 75.9, "PBEsol": 72.3, "LDA": 69.3}], "agreement": {"margin": 0.3, "all methods": {"on_each_member's_sign": {"agree": 7, "disagree": 0}, "on_each_pair's_order": {"agree": 18, "disagree": 0, "too_close_to_tell": 3}}, "r²SCAN against r²SCAN+rVV10": {"on_each_member's_sign": {"agree": 7, "disagree": 0}, "on_each_pair's_order": {"agree": 21, "disagree": 0}, "mean_difference": 1.56, "mean_absolute_difference_as_percent_of_the_mean_size": 2.3, "mean_absolute_difference_in_changes_between_members_as_percent_of_their_mean_size": 23.1}, "PBEsol against r²SCAN+rVV10": {"on_each_member's_sign": {"agree": 7, "disagree": 0}, "on_each_pair's_order": {"agree": 21, "disagree": 0}, "mean_difference": -0.157, "mean_absolute_difference_as_percent_of_the_mean_size": 0.5, "mean_absolute_difference_in_changes_between_members_as_percent_of_their_mean_size": 12.5}, "LDA against r²SCAN+rVV10": {"on_each_member's_sign": {"agree": 7, "disagree": 0}, "on_each_pair's_order": {"agree": 18, "disagree": 0, "too_close_to_tell": 3}, "mean_difference": -0.586, "mean_absolute_difference_as_percent_of_the_mean_size": 2.4, "mean_absolute_difference_in_changes_between_members_as_percent_of_their_mean_size": 61.4}}}]}